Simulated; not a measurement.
{"series": "Films of Ti3B4 (space group Immm) with diffuse faces", "what_changes": "the face and the current's direction", "about": "These values are gathered from the members' own records, and the series may have further members that aren't given here. A pair of members is compared in the methods that have both. The methods disagree on it if two put it in opposite orders, each by more than any stated margin, and it's otherwise too close to tell if one is within that margin. Signs are counted likewise. A percentage is null where the mean size is within the margin. Agreement between methods doesn't show that they're right.", "quantities": [{"quantity": "the resistivity at 10 nm and 295 K, in µΩ cm", "methods_and_checks": ["Plane-wave PAW DFT, on perfect crystals, each at its functional's own 0 K lattice. Each film or square line is a flawless single crystal at 295 K, with the bulk's bands, and with walls that are assumed to scatter every electron diffusely. Grain boundaries, liners, surface states and confinement are left out, so the narrowest widths only show that model's limit. It's solved in the relaxation-time approximation, in which each state takes the transport time of the nearest patch of the Fermi surface in the bulk's full Boltzmann solution for scattering by phonons. A mean is over 192 evenly spread orientations, as for long grains in series. This model passed its lab check on elemental metals' films. With diffuse faces the main method differed from 16 measured rises in resistivity of thin single-crystal films, of 6 elemental metals and nearly all from one laboratory, by 39% on average (12 too low), where our limit for passing is 50%, and gave about half of the one magnet's. It differed from 12 less certain values by a factor of 1.5 on average. An earlier study of this model missed a stricter limit on more films. Lines are unchecked. No compound has a firm check. The indices count a conventional cell whose a, b and c are 3.03, 3.26 and 13.72 Å."], "members": [{"member": "(001), with the current along [100]", "r²SCAN": 10.9, "PBEsol": 10.6, "RPBE": 11.5}, {"member": "(001), with the current at right angles to [100]", "r²SCAN": 25.3, "PBEsol": 23.8, "RPBE": 26.5}, {"member": "(100), with the current along [010]", "r²SCAN": 29.5, "PBEsol": 27.6, "RPBE": 30.4}, {"member": "(100), with the current at right angles to [010]", "r²SCAN": 33.7, "PBEsol": 32.7, "RPBE": 34.9}, {"member": "(010), with the current along [100]", "r²SCAN": 11.2, "PBEsol": 10.9, "RPBE": 11.9}, {"member": "(010), with the current at right angles to [100]", "r²SCAN": 28.1, "PBEsol": 27.0, "RPBE": 29.5}, {"member": "(110), with the current along [1-10]", "r²SCAN": 20.7, "PBEsol": 20.0, "RPBE": 21.7}, {"member": "(110), with the current at right angles to [1-10]", "r²SCAN": 32.3, "PBEsol": 31.3, "RPBE": 33.5}, {"member": "(101), with the current along [010]", "r²SCAN": 29.4, "PBEsol": 27.4, "RPBE": 30.3}, {"member": "(101), with the current at right angles to [010]", "r²SCAN": 32.6, "PBEsol": 31.6, "RPBE": 33.7}, {"member": "(011), with the current along [100]", "r²SCAN": 11.3, "PBEsol": 11.0, "RPBE": 11.9}, {"member": "(011), with the current at right angles to [100]", "r²SCAN": 29.1, "PBEsol": 28.2, "RPBE": 30.5}, {"member": "(111), with the current along [1-10]", "r²SCAN": 20.6, "PBEsol": 19.8, "RPBE": 21.6}, {"member": "(111), with the current at right angles to [1-10]", "r²SCAN": 31.8, "PBEsol": 30.7, "RPBE": 32.9}], "agreement": {"margin": 0.2, "all methods": {"on_each_member's_sign": {"agree": 14, "disagree": 0}, "on_each_pair's_order": {"agree": 85, "disagree": 2, "too_close_to_tell": 4}}, "PBEsol against r²SCAN": {"on_each_member's_sign": {"agree": 14, "disagree": 0}, "on_each_pair's_order": {"agree": 86, "disagree": 2, "too_close_to_tell": 3}, "mean_difference": -0.993, "mean_absolute_difference_as_percent_of_the_mean_size": 4.0, "mean_absolute_difference_in_changes_between_members_as_percent_of_their_mean_size": 6.4}, "RPBE against r²SCAN": {"on_each_member's_sign": {"agree": 14, "disagree": 0}, "on_each_pair's_order": {"agree": 85, "disagree": 0, "too_close_to_tell": 6}, "mean_difference": 1.02, "mean_absolute_difference_as_percent_of_the_mean_size": 4.1, "mean_absolute_difference_in_changes_between_members_as_percent_of_their_mean_size": 3.2}}}]}